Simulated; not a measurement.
{"formula": "Fe3Al2Ge", "space_group": "P6_3/mmc", "property": "vacancy", "of": {"defect": "Al vacancy", "ends_as": "another defect, in which one Fe atom has moved into the empty site", "charge": 0}, "method": {"name": "r²SCAN supercell, relaxed in a fixed cell", "program": "dft", "known_error": "In 25 pure metals the vacancy's energy was 0.3 eV from the measured one on average and up to 1.1 eV off; no alloy or metallic compound was checked, and of magnetic compounds only two oxides, whose O vacancies were 0.3 and 0.9 eV too high."}, "notes": ["It is in an antiferromagnetic supercell of 96 atoms that repeats every 9.8 Å.", "In the compound the chemical potential of Al is at most its element's, and wherever it is lower, the vacancy costs less by as much.", "The remaining notes are on the crystal's structure and ground state.", "r²SCAN puts the magnetic metals Cr, Fe and Co too low in energy beside many of their compounds, so one that has been made can seem unstable, most of all where that element is among its competing phases.", "r²SCAN can give a metal moments that are too large, or that the real one lacks, and can choose the wrong order."], "structure": {"cell": {"a": 4.905, "c": 7.535}, "sites": [["Fe", "6h", 0.1727, 0.3454, 0.25], ["Al", "4f", "1/3", "2/3", 0.5646], ["Ge", "2a", 0, 0, 0]], "relaxed_in": "r²SCAN", "starting_structure": "a calculated one from the Alexandria database"}, "values": {"formation_energy_with_its_atom_put_in_its_element_eV": 1.63, "the_same_with_no_atom_moved_eV": 2.94, "element_as": "fcc Al (space group Fm-3m)", "change_of_net_moment_muB": 6.5}, "ground_state": {"method": "r²SCAN", "program": "dft", "energy_above_hull_meV_per_atom": 52, "magnetic_order": "antiferromagnetic"}, "notes_on_the_results": {"notes": ["Relaxing moves the nearest atoms: 9 Fe by between 2.38 Å inwards and 0.07 Å outwards; 4 Al by between 0.01 Å inwards and 0.16 Å outwards; 3 Ge by 0.11 to 0.79 Å inwards. That counts only the distance from the site, and the whole move is up to 3.08 Å. One Fe atom has left its own site and ends in the empty one. The distances that shorten by 0.4 Å or more, to under 3.6 Å, are 2 Fe–Fe from 5.29 to 2.58 Å, 2 Fe–Ge from 4.16 to 2.55 Å, 1 Al–Fe from 5.34 to 2.57 Å, 2 Fe–Fe from 4.68 to 2.74 Å, 2 Fe–Fe from 4.04 to 2.77 Å, 2 Fe–Ge from 4.16 to 2.70 Å and 8 more, which may include new bonds.", "A learned potential (PET-OMat) gave DFT its first guess, and found no other low minimum by pushing the atoms around this vacancy. The potential also relaxed nearby atoms of other elements into the empty site. Only its lowest result was a further starting structure for DFT, with one Fe moved in from 2.7 Å away. That led to the lowest form. A form with the site still empty could persist behind a barrier, which wasn't calculated. Such a search can miss a still lower form. Also relaxed: the same site from the undistorted crystal, 1.06 eV higher (its largest move is Ge's 0.21 Å); the same site from its first guess, 1.23 eV higher (its largest move is Al's 1.39 Å and its shortest new contact is Al–Ge at 3.28 Å). Part of that comparison is only on the relaxation's coarser k-points."]}, "run_times": {"this_property": ["The learned potential PET-OMat, relaxations of a supercell with a vacancy (95 atoms, 1 defect position): 56 s on 16 vCPUs (Intel Xeon).", "r²SCAN relaxation in a fixed cell, 5 runs (18 k-points, spin-polarised): from 2.6 min to 15 min (both of those: 95 atoms, 6 steps) on 16 vCPUs, summing to 37 min.", "r²SCAN single point, 2 runs (12 atoms, spin-polarised): 12 s (144 k-points) and 72 s (1,152 k-points) on 4 vCPUs.", "r²SCAN single point, 2 runs (95 atoms, 18 k-points, spin-polarised): 7.6 to 11 min each on 16 vCPUs (Intel Xeon).", "r²SCAN single point (95 atoms, 144 k-points, spin-polarised): 6.9 min on 32 vCPUs (Intel Xeon).", "r²SCAN single point, 3 runs (95 atoms, spin-polarised): from 81 s (18 k-points) to 6.8 min (144 k-points) on 16 vCPUs, summing to 10 min.", "Together these used 21 vCPU-hours.", "Its runs, timed or not, include those on the perfect crystal, but not any shared ones behind its element's energy.", "Besides those, the learned potential PET-OMat, relaxations with an atom of another element moved into the empty site: 15 min on 16 vCPUs (Intel Xeon), for 64 vacancies at once."]}}